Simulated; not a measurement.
{"formula": "La9Sb16Br3", "space_group": "P6_3/m", "property": "electric field gradients and quadrupole couplings", "method": {"name": "r²SCAN+rVV10", "program": "dft", "known_error": "In our tests on 74 crystals, 83 quadrupole couplings of various elements lay typically 10% from the measured ones, and within 25% four times in five, though small ones can be far off."}, "notes": ["The gradients are for atoms at rest. Vzz is the tensor's principal value of largest size. A coupling is the size of eQVzz/h, for the isotope's tabulated quadrupole moment Q (Stone, IAEA, INDC(NDS)-0833, 2021). A site's number counts its element's sites in the structure's order.", "Spin–orbit coupling is left out, which can move the gradients at and beside Sb. In our tests it moved some heavy elements' by next to nothing, and Bi's in Bi₂Se₃ by over half."], "caution": "Some of these results are doubtful; see the notes after them.", "values": {"sites": {"La1": {"Vzz_1e21_V_per_m2": 3.06, "asymmetry": 0.13, "isotope": "139La", "quadrupole_coupling_size_MHz": 15.2, "highest_NQR_line_MHz": 3.26}, "La2": {"Vzz_1e21_V_per_m2": 3.03, "asymmetry": 0.85, "isotope": "139La", "quadrupole_coupling_size_MHz": 15.1, "highest_NQR_line_MHz": 2.99}, "La3": {"Vzz_1e21_V_per_m2": 1.72, "asymmetry": 0.77, "isotope": "139La", "quadrupole_coupling_size_MHz": 8.56, "highest_NQR_line_MHz": 1.72}, "Sb1": {"Vzz_1e21_V_per_m2": -0.99, "asymmetry": 0.0, "isotope": "121Sb", "quadrupole_coupling_size_MHz": 13.0, "highest_NQR_line_MHz": 3.89}, "Sb2": {"Vzz_1e21_V_per_m2": -23.2, "asymmetry": 0.34, "isotope": "121Sb", "quadrupole_coupling_size_MHz": 304, "highest_NQR_line_MHz": 89.4}, "Sb3": {"Vzz_1e21_V_per_m2": -25.1, "asymmetry": 0.25, "isotope": "121Sb", "quadrupole_coupling_size_MHz": 330, "highest_NQR_line_MHz": 97.9}, "Sb4": {"Vzz_1e21_V_per_m2": -31.0, "asymmetry": 0.04, "isotope": "121Sb", "quadrupole_coupling_size_MHz": 407, "highest_NQR_line_MHz": 122}, "Sb5": {"Vzz_1e21_V_per_m2": -52.6, "asymmetry": 0.09, "isotope": "121Sb", "quadrupole_coupling_size_MHz": 691, "highest_NQR_line_MHz": 207}, "Sb6": {"Vzz_1e21_V_per_m2": -54.5, "asymmetry": 0.1, "isotope": "121Sb", "quadrupole_coupling_size_MHz": 715, "highest_NQR_line_MHz": 214}, "Br": {"Vzz_1e21_V_per_m2": -7.43, "asymmetry": 0.63, "Vzz_axis": "at right angles to c", "isotope": "79Br", "quadrupole_coupling_size_MHz": 55.4, "highest_NQR_line_MHz": 29.5}}}, "structure": {"cell": {"a": 21.373, "c": 4.32}, "sites": [["La", "6h", 0.0068, 0.4006, 0.25], ["La", "6h", 0.0936, 0.2449, 0.25], ["La", "6h", 0.5416, 0.2328, 0.25], ["Sb", "2c", "1/3", "2/3", 0.25], ["Sb", "6h", 0.0119, 0.7263, 0.25], ["Sb", "6h", 0.1034, 0.5865, 0.25], ["Sb", "6h", 0.1775, 0.4278, 0.25], ["Sb", "6h", 0.357, 0.1319, 0.25], ["Sb", "6h", 0.5083, 0.3711, 0.25], ["Br", "6h", 0.1478, 0.0504, 0.25]], "relaxed_in": "r²SCAN+rVV10", "starting_structure": "a measured one from the Crystallography Open Database"}, "ground_state": {"method": "r²SCAN+rVV10", "program": "dft", "energy_above_hull_meV_per_atom": 0, "magnetic_order": "none"}, "notes_on_the_results": {"notes": ["By Löwdin's projections, Br's p orbital along the axis of Vzz holds 1.83 electrons, and the two across it 1.75 each on average. These counts move charge from anions to cations, so they compare only between sites with like neighbours, and to about 0.03 electron. In our tests an imbalance of under 0.2 electron followed the gradient poorly.", "Where the asymmetry is near 1, Vzz's sign and axis say little.", "The remaining notes are on the crystal's structure and ground state.", "The ground state's band edges weren't searched for again with spin–orbit coupling, so its gap with that may be too wide.", "In r²SCAN+rVV10, a gap as narrow as this crystal's is often half the real one, or less."]}, "run_times": {"this_property": ["r²SCAN+rVV10 single point with electric field gradients (56 atoms, 36 k-points): 1.9 min on 16 vCPUs (Intel Xeon).", "r²SCAN+rVV10 single point (56 atoms, 36 k-points): 2.7 min on 16 vCPUs (Intel Xeon).", "Together these used 74 vCPU-minutes."]}}